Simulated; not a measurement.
{"material": "amorphous SiO₂/largely crystalline HfO₂ with an oxide layer of W", "family": "dipole layers between amorphous silica and largely crystalline hafnia", "design": {"dopant": "W", "codopant": null, "share": 50}, "added_cations_1e14_per_cm2": {"W": 7.26}, "method": "Learned potentials made this structure. NEP89 quenched the two films, and PET-MAD relaxed them, and then, with every mass set to 25 u, melted the middle of the stack at 5000 K, held it at 3200 K for 4.5 ps, cooled it to 1400 K in 9 ps and then to 100 K, and relaxed it. r²SCAN at 500 eV (PAW, Γ point, dipole correction) then relaxed it for up to 12 steps, towards 0.12 eV/Å. Atoms tagged 0 stayed where the potentials put them, and those tagged 2 moved as one body. The undoped stacks' and crystalline oxides' values were calculated beforehand in the DFT code, with the same PAW files. A threshold shift is the vacuum step of a blank, which is the same stack with a layer of HfO₂, less this stack's.", "check_against_measurements": "This method missed its check: for six elements, differences between mean shifts were 0.32 V off, where 0.25 was allowed and predicting no change gives 0.44. That supports a large change's direction, and not its size. The other quantities are unchecked. No measured shift was compared for W.", "limits": "There is no silicon channel, gate metal or fixed charge, and the layer was put at the interface by hand. The potentials have no explicit long-range electrostatics. PET-MAD's energies favour large dipoles more than r²SCAN's do, so it probably exaggerates differences between layers. The slab's free faces can set its gap. The melt's height is fixed by an assumed volume for each oxide, which the added thickness mostly repeats.", "note": "This is one small glass. Its step scatters from glass to glass by 0.6 to 1.2 V, depending on the layer, so only the mean of many is a prediction. A state's shares are as the DFT code divides it among the atoms, and another division would give other shares.", "zero_of_the_shifts": "The blank only adds HfO₂ to HfO₂, which should shift nothing, yet its vacuum step lies 0.26 ± 0.05 V from that of the stack with no layer, for an unknown cause. So the zero of these shifts is unsure by about that much, and those from the blank were mostly more negative than the measured ones. This layer's mean shift is negative from the blank and positive from the stack with no layer, so the calculation doesn't show which way it moves a threshold.", "threshold_shift_of_all_cells_V": {"mean": -0.239, "standard_error": 0.08, "cells": 127, "mean_from_the_stack_with_no_layer": 0.022}, "r2SCAN": {"vacuum_step_hafnia_less_silica_eV": -1.562, "slab_gap_eV": 3.19, "highest_filled_state_shares": {"O": 0.95, "Si": 0.0, "Hf": 0.05, "W": 0.0}, "lowest_empty_state_shares": {"O": 0.39, "Si": 0.0, "Hf": 0.05, "W": 0.56}, "threshold_shift_V": -0.441, "largest_force_left_eV_per_angstrom": 0.711, "dopants": {"W": {"effective_coordination_number": 4.56, "oxygen_bond_angstrom": 1.845, "share_of_its_oxygens_on_Si": 0.25, "share_of_its_oxygens_on_Hf": 0.47}}, "Si_O_Si_bridges": 43, "oxygens_on_one_Si": 10, "O_O_bonds": 0}, "structure_from_the_learned_potentials": {"cell_angstrom": [10.5, 10.5, 31.0], "elements": "O O Si O Si Si Si O O O O Si O O O O O O O Si O Si O Si O Si Si O O Si O Si O O O O O Si O O Si O Si Si O O Si O O O O Si Si O O O Si O Si O O O O O O O O Si O Si Si O Hf O O Hf O Hf O O Hf O Hf O O O O O Hf Hf O O Hf O O O O Hf O O Hf O O O O O O O Hf Hf O O O O Hf O Hf O Hf Hf O O Hf Hf Hf O O Hf O O Hf O Hf O O O O Hf O Hf O O O O O W W O O W O O W O O O W O O O W O O O W O O O O O O W O O O O", "tags": "01110001101101101001010101101101101111000100010111111011000110001001110122111111122221211221121121211211112212212122222112221121222221112211212111111111111111111111111111111111", "positions_angstrom": [[1.367, 3.552, 9.059], [0.278, 4.79, 11.174], [6.57, 5.262, 9.583], [4.923, 4.928, 12.474], [2.68, 0.043, 7.264], [1.785, 3.06, 7.563], [7.221, 2.867, 5.948], [4.763, 8.298, 13.304], [9.032, 9.063, 10.979], [1.906, 1.447, 7.496], [6.479, 8.685, 11.285], [1.831, 7.22, 12.721], [5.672, 4.278, 8.651], [6.724, 1.35, 13.76], [3.13, 6.708, 11.929], [3.459, 10.0, 8.61], [9.966, 1.548, 13.42], [0.466, 3.497, 6.638], [2.461, 7.602, 8.59], [4.043, 5.558, 11.285], [6.526, 1.433, 5.547], [2.095, 8.358, 15.596], [8.234, 2.994, 7.3], [7.59, 9.66, 10.609], [9.153, 5.465, 6.57], [6.287, 4.12, 12.227], [6.225, 1.163, 12.221], [6.089, 9.77, 6.781], [7.426, 0.63, 11.28], [5.002, 9.035, 11.888], [8.081, 5.749, 8.889], [0.141, 9.193, 10.932], [6.882, 6.983, 14.014], [5.876, 3.805, 6.161], [10.007, 4.004, 13.666], [0.837, 7.929, 11.656], [5.199, 6.078, 10.216], [1.496, 3.816, 10.644], [10.291, 7.312, 7.883], [7.688, 7.738, 7.358], [4.943, 3.433, 7.472], [1.352, 2.491, 11.575], [8.811, 6.591, 7.691], [9.366, 3.856, 6.418], [3.839, 0.305, 6.116], [3.901, 8.714, 10.738], [5.399, 0.698, 6.513], [2.988, 4.457, 10.739], [9.022, 6.136, 12.907], [7.181, 4.347, 13.544], [2.085, 8.163, 13.998], [10.342, 5.214, 12.691], [7.907, 5.731, 14.03], [5.242, 8.067, 8.571], [7.151, 4.599, 10.936], [10.291, 4.016, 20.439], [3.756, 8.474, 9.142], [8.5, 3.417, 5.028], [6.584, 8.789, 7.948], [1.972, 1.144, 13.766], [1.123, 5.922, 13.342], [1.533, 9.385, 6.968], [3.312, 3.668, 7.261], [7.314, 9.8, 8.997], [4.978, 0.146, 12.153], [0.505, 9.265, 9.36], [5.182, 1.82, 7.703], [0.863, 1.313, 12.583], [5.794, 2.639, 11.834], [9.841, 2.708, 14.569], [1.046, 8.33, 8.146], [0.664, 0.01, 11.68], [8.494, 9.57, 24.437], [4.996, 0.506, 25.964], [4.923, 3.853, 22.23], [3.075, 8.013, 21.921], [1.316, 6.841, 21.951], [6.564, 2.467, 21.823], [10.135, 6.58, 20.001], [3.636, 8.152, 16.161], [10.272, 8.22, 21.785], [10.242, 5.438, 24.156], [1.49, 4.319, 24.441], [3.244, 0.182, 24.153], [3.243, 5.43, 24.146], [4.817, 6.349, 18.699], [10.244, 0.187, 24.145], [8.631, 6.83, 22.01], [3.09, 2.563, 21.802], [6.744, 6.906, 25.538], [1.492, 0.504, 25.966], [10.227, 9.928, 17.484], [5.107, 10.166, 20.159], [1.49, 2.946, 25.915], [1.158, 7.523, 16.598], [6.344, 7.526, 16.535], [4.989, 2.948, 25.919], [3.484, 7.895, 18.271], [3.242, 2.904, 23.959], [9.117, 8.165, 15.542], [6.589, 7.504, 18.616], [8.491, 5.758, 25.972], [1.494, 9.29, 22.358], [1.483, 4.112, 22.332], [4.809, 1.342, 21.615], [5.064, 9.056, 22.238], [10.243, 8.161, 23.958], [6.743, 8.159, 23.954], [8.511, 5.341, 20.664], [10.244, 6.908, 25.543], [4.994, 5.756, 25.96], [3.067, 3.889, 20.282], [10.244, 2.911, 23.958], [1.982, 6.659, 19.05], [3.244, 6.903, 25.534], [3.244, 8.155, 23.95], [10.245, 1.654, 25.539], [6.745, 0.187, 24.147], [6.744, 1.652, 25.543], [6.999, 8.1, 21.904], [1.165, 1.718, 22.196], [8.495, 0.504, 25.965], [1.493, 9.569, 24.437], [3.244, 1.653, 25.543], [0.345, 7.851, 18.485], [8.544, 9.331, 22.325], [8.493, 8.2, 25.911], [4.959, 5.005, 20.298], [4.993, 8.198, 25.908], [8.496, 2.946, 25.913], [4.993, 4.315, 24.44], [6.744, 5.434, 24.149], [8.494, 4.321, 24.443], [8.6, 8.063, 18.195], [7.826, 2.876, 18.05], [6.595, 6.504, 20.56], [1.496, 8.198, 25.909], [4.995, 9.569, 24.437], [6.863, 4.005, 20.624], [1.54, 5.366, 20.631], [1.496, 5.757, 25.967], [5.188, 8.934, 18.368], [6.738, 2.908, 23.962], [8.648, 1.753, 21.949], [0.147, 9.268, 20.02], [6.05, 2.099, 18.352], [6.783, 0.63, 15.457], [6.705, 1.38, 19.961], [10.192, 4.4, 17.497], [8.739, 9.321, 16.756], [8.316, 5.442, 15.594], [3.656, 6.201, 21.264], [8.551, 4.307, 17.09], [8.805, 4.174, 22.351], [6.01, 2.0, 16.448], [2.497, 0.916, 20.223], [10.178, 2.686, 21.82], [4.678, 0.931, 18.564], [8.502, 0.074, 15.201], [4.571, 6.034, 15.02], [1.144, 0.416, 19.2], [0.689, 2.612, 15.506], [1.522, 1.307, 17.648], [6.801, 9.051, 20.159], [1.964, 1.28, 15.681], [5.714, 9.784, 15.202], [1.808, 9.958, 15.755], [1.947, 9.278, 18.392], [10.444, 1.49, 20.016], [5.21, 3.593, 18.687], [7.249, 10.436, 17.292], [5.37, 7.524, 14.975], [3.526, 1.886, 15.861], [8.625, 2.844, 15.619], [7.848, 5.484, 18.385], [3.568, 8.837, 20.195]]}, "structure_after_r2SCAN": {"cell_angstrom": [10.5, 10.5, 31.0], "elements": "O O Si O Si Si Si O O O O Si O O O O O O O Si O Si O Si O Si Si O O Si O Si O O O O O Si O O Si O Si Si O O Si O O O O Si Si O O O Si O Si O O O O O O O O Si O Si Si O Hf O O Hf O Hf O O Hf O Hf O O O O O Hf Hf O O Hf O O O O Hf O O Hf O O O O O O O Hf Hf O O O O Hf O Hf O Hf Hf O O Hf Hf Hf O O Hf O O Hf O Hf O O O O Hf O Hf O O O O O W W O O W O O W O O O W O O O W O O O W O O O O O O W O O O O", "tags": "01110001101101101001010101101101101111000100010111111011000110001001110122111111122221211221121121211211112212212122222112221121222221112211212111111111111111111111111111111111", "positions_angstrom": [[1.367, 3.552, 9.059], [0.738, 4.639, 11.364], [6.636, 5.197, 9.578], [5.028, 4.928, 12.448], [2.68, 0.043, 7.264], [1.785, 3.06, 7.563], [7.221, 2.867, 5.948], [5.012, 7.992, 13.234], [9.112, 9.177, 11.042], [1.906, 1.447, 7.496], [6.594, 8.638, 11.239], [1.978, 7.256, 12.64], [5.672, 4.278, 8.651], [7.013, 1.275, 13.641], [3.148, 6.598, 11.745], [3.459, 10.0, 8.61], [10.268, 1.573, 13.201], [0.466, 3.497, 6.638], [2.461, 7.602, 8.59], [4.19, 5.512, 11.208], [6.526, 1.433, 5.547], [2.623, 8.275, 15.42], [8.234, 2.994, 7.3], [7.653, 9.674, 10.586], [9.153, 5.465, 6.57], [6.32, 4.002, 12.204], [6.253, 1.09, 12.21], [6.089, 9.77, 6.781], [7.395, 0.664, 11.164], [5.128, 8.897, 11.894], [8.081, 5.749, 8.889], [0.222, 9.163, 10.941], [7.301, 6.851, 13.769], [5.876, 3.805, 6.161], [10.846, 3.855, 13.967], [0.871, 7.847, 11.614], [5.372, 6.104, 10.223], [1.808, 3.692, 10.602], [10.291, 7.312, 7.883], [7.688, 7.738, 7.358], [4.943, 3.433, 7.472], [1.769, 2.301, 11.419], [8.811, 6.591, 7.691], [9.366, 3.856, 6.418], [3.839, 0.305, 6.116], [3.977, 8.694, 10.746], [5.399, 0.698, 6.513], [3.302, 4.315, 10.557], [9.317, 5.644, 12.818], [7.29, 4.166, 13.477], [2.415, 8.287, 13.811], [10.8, 5.016, 12.874], [8.149, 5.482, 13.899], [5.242, 8.067, 8.571], [7.17, 4.396, 10.873], [10.961, 3.772, 20.251], [3.756, 8.474, 9.142], [8.5, 3.417, 5.028], [6.584, 8.789, 7.948], [2.243, 1.057, 13.708], [1.331, 6.07, 13.496], [1.533, 9.385, 6.968], [3.312, 3.668, 7.261], [7.314, 9.8, 8.997], [5.087, -0.017, 12.308], [0.505, 9.265, 9.36], [5.182, 1.82, 7.703], [1.192, 1.225, 12.476], [5.688, 2.543, 11.926], [10.241, 2.501, 14.536], [1.046, 8.33, 8.146], [0.955, -0.114, 11.658], [9.162, 9.196, 24.249], [5.664, 0.131, 25.776], [5.593, 3.513, 22.034], [3.686, 7.622, 21.752], [1.924, 6.474, 21.692], [7.267, 2.143, 21.63], [10.573, 6.443, 19.798], [4.103, 7.739, 15.956], [10.89, 7.874, 21.577], [10.909, 5.064, 23.968], [2.157, 3.944, 24.253], [3.912, -0.192, 23.965], [3.91, 5.055, 23.958], [5.411, 6.044, 18.536], [10.912, -0.187, 23.957], [9.243, 6.478, 21.917], [3.773, 2.202, 21.635], [7.411, 6.531, 25.35], [2.159, 0.13, 25.778], [10.838, 9.833, 17.313], [5.675, 9.82, 20.017], [2.157, 2.572, 25.728], [1.579, 7.503, 16.369], [6.839, 7.325, 16.362], [5.656, 2.573, 25.731], [4.06, 7.555, 18.104], [3.909, 2.529, 23.771], [9.611, 8.161, 15.327], [7.181, 7.247, 18.422], [9.158, 5.383, 25.784], [2.133, 8.909, 22.165], [2.135, 3.756, 22.132], [5.494, 1.003, 21.469], [5.696, 8.7, 22.068], [10.91, 7.786, 23.771], [7.41, 7.785, 23.767], [9.161, 5.055, 20.527], [10.911, 6.534, 25.356], [5.661, 5.382, 25.773], [3.732, 3.511, 20.093], [10.912, 2.537, 23.77], [2.477, 6.358, 18.813], [3.911, 6.528, 25.346], [3.911, 7.781, 23.762], [10.912, 1.28, 25.351], [7.412, -0.188, 23.96], [7.412, 1.278, 25.355], [7.628, 7.772, 21.72], [1.846, 1.377, 22.048], [9.162, 0.13, 25.777], [2.16, 9.195, 24.249], [3.911, 1.278, 25.356], [0.876, 7.643, 18.298], [9.188, 8.986, 22.124], [9.16, 7.825, 25.723], [5.648, 4.669, 20.101], [5.66, 7.823, 25.72], [9.163, 2.572, 25.725], [5.66, 3.94, 24.252], [7.412, 5.06, 23.961], [9.161, 3.947, 24.255], [9.147, 7.925, 17.934], [8.393, 2.632, 17.847], [7.213, 6.194, 20.406], [2.163, 7.824, 25.722], [5.662, 9.194, 24.249], [7.548, 3.7, 20.455], [2.265, 4.984, 20.408], [2.163, 5.382, 25.779], [5.732, 8.636, 18.188], [7.406, 2.533, 23.774], [9.345, 1.417, 21.8], [0.753, 9.032, 19.838], [6.672, 1.724, 18.19], [7.241, 0.479, 15.267], [7.378, 1.059, 19.79], [10.631, 4.274, 17.193], [9.315, 9.275, 16.593], [8.6, 5.29, 15.452], [4.251, 5.814, 21.042], [8.966, 4.118, 16.893], [9.469, 3.82, 22.163], [6.388, 1.755, 16.294], [3.172, 0.531, 20.127], [10.874, 2.349, 21.607], [5.265, 0.617, 18.464], [9.0, 0.059, 15.06], [5.25, 5.648, 14.986], [1.821, 0.134, 19.057], [0.822, 2.006, 15.639], [2.247, 1.126, 17.594], [7.388, 8.738, 19.978], [2.462, 1.168, 15.599], [6.282, 9.553, 15.015], [2.838, 9.888, 15.701], [2.57, 9.016, 18.24], [11.135, 1.253, 19.888], [5.861, 3.24, 18.564], [7.771, 10.336, 17.163], [5.816, 7.233, 14.846], [3.834, 2.147, 15.608], [8.901, 2.744, 15.373], [8.31, 5.29, 18.194], [4.176, 8.448, 20.039]]}, "run_times": ["melt and quench of 2 cells with the learned potential PET-MAD, 64 runs (176 atoms): 2,266 to 5,828 s each on 4 vCPUs (AMD EPYC, Intel Xeon).", "r²SCAN relaxation, 126 runs (176 atoms): 113 to 816 s each on 16 vCPUs (AMD EPYC, Intel Xeon).", "HSE06 single point, 4 runs (176 atoms): 574 to 992 s each on 16 vCPUs (AMD EPYC, Intel Xeon).", "r²SCAN relaxation (176 atoms): 554 s on 16 vCPUs (AMD EPYC)."]}